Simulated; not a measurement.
{"formula": "PbNiCo3O8", "space_group": "C2/m", "property": "effective masses", "method": {"name": "r²SCAN+U without spin–orbit coupling or phonons, as the bare bands' conductivity masses, averaged over each edge's carriers at 300 K", "program": "The DFT code and BoltzTraP2 26.3.1", "known_error": "We have no test on magnets, whose masses depend strongly on the functional and the U."}, "notes": ["A carrier's mass is the harmonic mean over directions.", "The distance to the next band is the least at one k-point, among the states within 0.1 eV of the edge.", "The moments are held in their order, which a real crystal may have lost at 300 K. Another order, even of nearly the same energy, can halve or double a heavy mass.", "Values are capped at 50 mₑ. A heavier mass is only rough, and the interpolation's noise can make it far too light.", "The magnetic cell is 4 times as large as the crystal's primitive cell. That folds the bands, so the next band can be the same one, brought from another wavevector.", "These masses can depend strongly on the U, and with the same U two codes differed by a quarter in one of our tests. Real carriers in such a crystal may hop as small polarons, which are left out.", "The remaining notes are on the crystal's structure and ground state.", "In our tests on oxides, the gap in r²SCAN with a U missed measured ones by 0.5 eV on average, and was about as often too wide as too narrow.", "r²SCAN+U can choose the wrong magnetic order, or give one to a crystal that really has none.", "With a U, an order of the d orbitals can distort a crystal far more than it really does."], "caution": "Some of these results are doubtful; see the notes after them.", "values": {"electron_mass_mₑ": 0.69, "electron_masses_by_direction_mₑ": {"at 6° from c": 0.62, "at 6° from the normal to the bc plane": 0.7, "along b": 0.78}, "electron_density_of_states_mass_mₑ": 0.66, "effective_density_of_conduction_states_at_300_K_per_cm3": 1.4e+19, "distance_to_the_next_conduction_band_of_its_spin_eV": 0.34, "hole_mass_mₑ": 1.1, "hole_masses_by_direction_mₑ": {"along b": 0.66, "along c": 0.83, "normal to the bc plane": "over 50"}, "hole_density_of_states_mass_mₑ": 2.3, "effective_density_of_valence_states_at_300_K_per_cm3": 9e+19, "distance_to_the_next_valence_band_of_its_spin_eV": 0.22}, "structure": {"cell": {"a": 9.795, "b": 5.735, "c": 6.265, "beta": 122.1}, "sites": [["Pb", "2a", 0, 0, 0], ["Ni", "2d", 0, 0.5, 0.5], ["Co", "2c", 0, 0, 0.5], ["Co", "4f", 0.25, 0.25, 0.5], ["O", "4i", 0.2228, 0, 0.6756], ["O", "4i", 0.2568, 0, 0.3063], ["O", "8j", 0.0211, 0.2343, 0.3062]], "relaxed_in": "r²SCAN+U (U = 2.4 eV on Ni and 2.3 eV on Co)", "starting_structure": "a calculated one, made by putting other elements into a structure from the Materials Project or the Crystallography Open Database and relaxing it with the learned potential PET-OMat"}, "ground_state": {"method": "r²SCAN+U", "program": "dft", "energy_above_hull_meV_per_atom": 78, "magnetic_order": "antiferromagnetic"}, "notes_on_the_results": {"notes": ["Holes: 0.66 mₑ along b, 0.83 along c and 2400 normal to the bc plane, with a harmonic mean of 1.10. Their density-of-states mass, with all bands and valleys, is 2.35 mₑ. At the edge's own wavevector, the next band of its spin lies 0.31 eV lower. Among the states within 0.1 eV of the edge, that vertical distance falls to about 0.22 eV.", "The gap of these bands, 0.57 eV, is well under HSE06's, 1.26, but HSE06 can overstate the gaps of such compounds, so either may be the nearer.", "The real crystal may be a metal, without these band edges.", "The remaining notes are on the crystal's structure and ground state.", "The crystal's relaxation began in space group R-3m with 13 atoms in the primitive cell, and didn't keep that symmetry.", "The ground state's band edges weren't searched for again with spin–orbit coupling, so its gap with that may be too wide."]}, "run_times": {"this_property": ["r²SCAN+U single point with band energies, 9 runs (52 atoms, 72 k-points, spin-polarised): from 4.9 min (bands at 147 k-points) to 9.7 min (bands at 160 k-points) on 16 vCPUs, summing to 59 min.", "BoltzTraP2, band interpolation and Boltzmann transport (52 atoms, 12 bands, 577 irreducible k-points): 9 s on 4 vCPUs (AMD EPYC).", "Together these used 16 vCPU-hours."]}}